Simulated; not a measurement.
{"formula": "SbCl5", "space_group": "P6_3/mmc", "property": "band gap", "method": {"name": "HSE06, without phonons or spin–orbit coupling, but for the values that name the coupling", "program": "dft", "known_error": ""}, "notes": ["The change that spin–orbit coupling makes to the gap is from HSE06 made self-consistent with it.", "The remaining notes are on the crystal's structure and ground state.", "A real form can lie above another if it is made at high pressure or temperature. DFT can also misrank two forms, as r²SCAN puts rutile above anatase, and hcp Co above bcc."], "caution": "The crystal's structure or ground state is in some doubt; see the notes after the results.", "structure": {"cell": {"a": 7.339, "c": 7.882}, "sites": [["Sb", "2c", "1/3", "2/3", 0.25], ["Cl", "4f", "1/3", "2/3", 0.5492], ["Cl", "6h", 0.152, 0.304, 0.25]], "relaxed_in": "r²SCAN+rVV10", "starting_structure": "a measured one from the Crystallography Open Database"}, "values": {"band_gap_eV": 2.85, "gap_type": "direct", "valence_top_at": "Γ", "conduction_bottom_at": "Γ", "least_direct_gap_eV": 2.85, "band_gap_with_spin_orbit_eV": 2.83, "least_direct_gap_with_spin_orbit_eV": 2.83}, "ground_state": {"method": "r²SCAN+rVV10", "program": "dft", "energy_above_hull_meV_per_atom": 30, "band_gap_eV": 1.94, "band_gap_with_spin_orbit_eV": 1.92, "magnetic_order": "none"}, "notes_on_the_results": {"notes": ["The remaining notes are on the crystal's structure and ground state.", "The crystal lies 30 meV per atom above another structure of this formula, a measured one (COD 1535165) in space group P2_1/c, made of separate Sb₂Cl₁₀ molecules."]}, "run_times": {"this_property": ["HSE06 single point with band energies (12 atoms, 3×3×3 k-mesh, bands at 4 k-points): 16 s on 16 vCPUs (Intel Xeon).", "HSE06 single point (12 atoms, 3×3×3 k-mesh): 10 s on 16 vCPUs (Intel Xeon).", "HSE06+SOC single point (12 atoms, 3×3×3 k-mesh): 74 s on 16 vCPUs (Intel Xeon).", "Together these used 27 vCPU-minutes."]}}